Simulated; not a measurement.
{"film": "amorphous In–Zn oxide (In:Zn = 1:3)", "defect": "one added F", "series": "Added F atoms in amorphous In–Zn oxide (In:Zn = 1:3), from site to site", "method": "Plane-wave PAW DFT in our DFT code, at the one k-point (¼, ¼, ¼) and at the film's own fixed lattice. r²SCAN found the structures, with the middle of a smooth cutoff at 330 eV in the searches and then at 540 eV. HSE06, DD-PBE0 and HISS are single points at those structures, at 510 eV. DD-PBE0 has 1/ε∞ = 0.252 of exact exchange, by the film's calculated ε∞, and HISS is a double range-separated hybrid. An even number of electrons was relaxed without spin, and then tested for a lower magnetic state in r²SCAN, but not in the hybrids. \"HSE06, relaxed\" is no single point, but has each structure converged again in HSE06. At each charge DFT relaxed starting structures about the site. Where a first round of those gave a form of the wanted sort, with an even number of electrons, a learned potential proposed more. The lowest form of that sort was taken, which needn't be the lowest in the cell. Where hops were searched, it then settled, step by step, into any lower minimum that it reaches with its charge kept, either over less than 0.2 eV or, if that minimum is no hop away, by a way no higher than its lowest hop. The film wasn't annealed about it. Only the ion F⁻ was searched, between the film's atoms or in the place of an O that it pushes out. The first starts lay within about 3.5 Å of the chosen O, and were followed wherever they relaxed to. A formation energy has the Fermi level at the same method's conduction edge, counts F from ½F₂ at rest, and has Kumagai and Oba's correction for a charge's images. The edges are from a 2×2×2 mesh through Γ. Electrons that spread over more than a quarter of the atoms are the band's, and give no value. Atoms' charges and spins, lengths and harmonic wavenumbers are r²SCAN's, the last with all but the defect's own atoms held. A free energy adds the ideal gases, those atoms' modes and an O₂'s spin states, less the chosen O's three modes for each O of the film that those atoms include or replace, and no other change in the film's vibrations or edges. To see whether the glass itself had relaxed, each of r²SCAN's forms was undone and relaxed, which can miss a gain. A form one hop away wasn't, and may include one. It's the end of a hop that was recorded, and others may end lower. In, Ga and Zn count as bonded to O, F or N within 2.65, 2.35 and 2.5 Å, and to Cl within 0.35 more. Two anions are bonded within 2.1 Å, or 2.3 with Cl. A metal's count of O leaves out an added O₂. Its bond to O is broken or made if it passes that length by 0.15 Å on both sides. Coordinates are in Å from the middle of the defect's anions, or from the O that has most of a lone hole, as are a form's distances to the chosen site and to other forms. The film's change leaves out any atom that is added or taken out, with its bonds.", "film's_making": "The film is modelled by 7 cubic, periodic and stoichiometric cells of 153 atoms, with no surface and no hydrogen of their own. A learned potential cooled each from a melt, at 30 K/ps from 1,900 to 700 K, at no pressure. Most compositions were cooled more slowly, but those like this one then tend to crystallise. 3 more of this film's cells were dropped for beginning to crystallise. r²SCAN relaxed the cells to zero pressure, though a cube keeps a shear stress of about 1 GPa, and aged them: it put a vacancy (neutral, and +2) or a proton at each O, or a hydride beside each metal atom, relaxed, undid that and relaxed again, and kept any form that was over 0.04 eV lower with no O–O or metal–metal bond. A wider search can still find lower ones. A sputtered or ALD film isn't made so, and its structure may differ.", "known_errors": "At 30 sites of ten such defects in three compositions, r²SCAN's search was repeated with up to twice the starts and other random shakes. Of their 55 forms, 51 kept their energy within 0.05 eV. The other four differed by 0.3 to 0.5 eV (20 to 35% of r²SCAN's mean gap), two each way, so a search can miss a lower form. In cells four times as large, relaxed again in r²SCAN at the lower cutoff and with no new search, 55 formation energies moved by 0.13 eV, and 39 levels by 0.12 (root mean squares; both about 9% of that gap). Those of charged added O, of two holes and of two trapped electrons moved by up to 0.5. At the same structures, 16 r²SCAN levels differed in VASP by 0.04 eV, and 47 formation energies by 0.08 (root mean squares; 3 and 6% of that gap).", "lab_check": "No energy or level of this defect in an amorphous film was compared with a measurement, so those and their trends with composition are unchecked. In crystals, the enthalpies of making ZnF₂ and GaF₃ from their metals' oxides and F₂, with O₂ given off, were compared with measured ones, at 298 K and with r²SCAN's harmonic modes. HSE06's were 2.5% off (0.05 eV for each F; a root mean square), within our bar of 0.2 eV, r²SCAN's and DD-PBE0's 3%, and HISS's 6%. HSE06's gap of amorphous InGaZnO₄ is 21% under measured ones, and DD-PBE0's and HISS's are 8 to 9% over.", "cell": {"atoms": "In18 Zn54 O81", "side_Å": 12.39, "film's_density_g/cm³": 6.03}, "site": "cell 3, site 77, an O that was chosen at random, apart from its cell's others", "cell's_gap_eV": {"r²SCAN": 0.96, "HSE06": 2.08, "DD-PBE0": 2.78, "HISS": 2.95, "HSE06, relaxed": 2.13}, "calculated_static_permittivity_in_the_correction": 13.3, "charges": [{"charge": "−1", "starting_structures": "45", "it_is": "a fluoride ion", "its_anions": [{"atom": "F", "its_metals_(and_how_many_O_each_has)": "Zn at 2.00 Å (4 O), In at 2.36 Å (5 O), In at 2.47 Å (5 O)", "Bader_charge_e": -0.82}], "from_the_chosen_site_Å": 5.95, "film's_change": {"furthest_move": "O by 1.04 Å", "move_over_0.5_Å": "2 O", "bonds_made": "1 In–O"}, "atoms_within_3.5_Å_xyz": "F 0.00 0.00 0.00; Zn 1.07 -0.83 1.48; In -1.36 1.30 1.43; In 0.07 -0.65 -2.38; O 0.91 1.23 -1.99; Zn -1.38 -2.10 0.44; O -2.46 -0.34 0.69; Zn 2.47 0.53 -0.99; O -0.05 0.35 2.72; O -0.50 -2.41 -1.26; O 2.89 0.10 0.79; O 0.50 2.78 1.03; O -0.37 -2.21 2.13; In -0.05 2.95 -0.99; O 2.15 -1.34 -1.88; O -2.00 -0.20 -2.55; O 1.90 -2.65 0.77; Zn -3.31 -0.12 -1.01", "its_own_atoms'_wavenumbers_cm⁻¹": [355, 278, 201], "formation_energy_eV": {"r²SCAN": -2.85, "HSE06": -2.81, "DD-PBE0": -3.14, "HISS": -3.51, "HSE06, relaxed": -2.82}, "of_which_the_images'_correction_in_r²SCAN_eV": 0.09, "to_add_for_a_free_energy_eV": {"against": "1 bar of F₂", "100 °C": 0.32}}], "note_on_the_runs": "A run of rough relaxations has up to four, with the time of all and the steps of the longest.", "run_times": ["rough r²SCAN relaxations of a search, in our DFT code, 13 runs (153 to 154 atoms): 68 to 884 s each on 4 vCPUs (AMD EPYC, Intel Xeon).", "relaxations with a learned potential, and not DFT (154 atoms): 8 s on one shared H100.", "r²SCAN relaxation and single point, in our DFT code (154 atoms): 213 s on 8 vCPUs (Intel Xeon).", "single points in HSE06, DD-PBE0, HISS, with the search for lower states, in our DFT code (154 atoms): 40 s on one H100.", "HSE06 relaxation and single point, in our DFT code (154 atoms): 33 s on one H100.", "r²SCAN force constants by finite differences, in our DFT code, 2 runs (153 to 154 atoms): 181 to 286 s each on 8 vCPUs (AMD EPYC, Intel Xeon).", "the molecule F₂ in each method, with its modes, in our DFT code (2 atoms): 129 s on 8 vCPUs (AMD EPYC).", "rough r²SCAN relaxations of a search, in our DFT code (153 atoms): 44 s on 8 vCPUs (AMD EPYC).", "r²SCAN relaxation and single point, in our DFT code (153 atoms): 11 s on one H200.", "single points in HSE06, DD-PBE0, HISS, with the search for lower states, in our DFT code (153 atoms): 33 s on one H200.", "HSE06 relaxation and single point, in our DFT code (153 atoms): 17 s on one H200.", "single points in r²SCAN, HSE06, DD-PBE0, HISS, with the search for lower states, in our DFT code (153 atoms): 92 s on one H200.", "single points in HSE06, with the search for lower states, in our DFT code (153 atoms): 29 s on one H200."]}